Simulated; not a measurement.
{"formula": "Pb2ZrTiO6", "space_group": "Cm", "property": "spin–orbit splittings at the band edges", "method": {"name": "r²SCAN with spin–orbit coupling", "program": "dft", "known_error": "In our tests on 11 semiconductors with no atom heavier than tellurium, r²SCAN's split-off energies were typically 5% under the measured ones (in Carrier and Wei, arXiv:cond-mat/0403409), while its gaps are usually too narrow, and its spin splittings have had only one test against measurement (Sakano et al., arXiv:1205.3005)."}, "notes": ["The bands, and so the gap, were made self-consistent with spin–orbit coupling, with no atom moved.", "Coordinates of k are in the reciprocal axes of the conventional cell.", "The remaining notes are on the crystal's structure and ground state.", "In a wide-gap oxide of Ti, V, Nb, Ta, Mo or W, the gap in r²SCAN is typically 0 to 15% below the measured edge of absorption, by our tests.", "With spin–orbit coupling a gap in r²SCAN is usually too narrow, so it needn't be nearer the real one than the gap without."], "caution": "The crystal's structure or ground state is in some doubt; see the notes after the results.", "structure": {"cell": {"a": 5.962, "b": 5.804, "c": 7.983, "beta": 90.44}, "sites": [["Pb", "2a", 0, 0, 0], ["Pb", "2a", 0.001, 0, 0.5207], ["Zr", "2a", 0.4454, 0, 0.2727], ["Ti", "2a", 0.4693, 0, 0.7731], ["O", "2a", 0.3984, 0, 0.0136], ["O", "2a", 0.4001, 0, 0.5399], ["O", "4b", 0.1559, 0.2506, 0.7797], ["O", "4b", 0.1641, 0.2363, 0.2844]], "relaxed_in": "r²SCAN", "starting_structure": "a calculated one from the Materials Project"}, "values": {"r²SCAN_gap_without_the_coupling_eV": 3.21, "r²SCAN_gap_with_the_coupling_eV": 3.0, "valence_top_at": "near k = (0, 0, 0.02)", "conduction_bottom_at": "near k = (0, 0.02, 0)", "valence_spin_splitting_meV": 14, "valence_spin_splitting_coefficient_α_eV_Å": 0.44, "conduction_spin_splitting_meV": 9, "conduction_spin_splitting_coefficient_α_eV_Å": 0.21}, "ground_state": {"method": "r²SCAN", "program": "dft", "energy_above_hull_meV_per_atom": 29, "magnetic_order": "none"}, "notes_on_the_results": {"notes": ["Without the coupling, the conduction edge at Γ has three levels within 534 meV. With it, the second pair of levels there lies 216 meV higher than the first, and the third 677 meV higher. The closest fit to one threefold level has a split-off energy of 281 meV. That doesn't count as a value, since levels so far apart may be unrelated, and fit by chance.", "Without the coupling, the valence edge isn't a threefold level that lies clear of the other bands, so it gets no split-off energy.", "Spins at the valence edge: the band's two branches lie 14 meV apart. The edge lies 0.016 Å⁻¹ from Γ, where time reversal makes them meet, and 4.0 meV higher than the band there. Near Γ they part by 2αk, with a linear coefficient α of 0.44 eV Å roughly along [0 0 1], 0.16 along [0 1 0], and next to nothing at right angles to both. The spins mix Rashba's pattern with Dresselhaus's. Their component along any one axis makes up at most 89% of their squared length, with each direction of k weighted by its splitting squared. By the same measure, Rashba's pattern makes up 82%.", "Spins at the conduction edge: the band's two branches lie 8.7 meV apart. The edge lies 0.023 Å⁻¹ from Γ, where time reversal makes them meet, and 1.8 meV lower than the band there. Near Γ they part by 2αk, with a linear coefficient α of 0.21 eV Å roughly across [1 0 0] and next to nothing along it. The spins mix Rashba's pattern with Dresselhaus's. Their component along any one axis makes up at most 56% of their squared length, with each direction of k weighted by its splitting squared. By the same measure, Rashba's pattern makes up 24%.", "The remaining notes are on the crystal's structure and ground state.", "The crystal's relaxation began in space group P1 with 10 atoms in the primitive cell, and ended within 0.03 Å of the higher symmetry of space group Cm.", "Another structure of this formula, one from the Materials Project in space group P4mm, lies 8 meV per atom below the crystal."]}, "run_times": {"this_property": ["r²SCAN+SOC single point with band energies (10 atoms, 64 k-points, with a search for the band edges over many further k-points): 20 s on 16 vCPUs (AMD EPYC)."]}}